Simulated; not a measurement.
{"formula": "ZrTi5Al3", "space_group": "P6_3/mcm", "property": "a calculation that gave no result", "of": {"calculation": "a search for hops in a learned potential", "settings": {"ion": "Ti", "by": "vacancy"}}, "method": {"name": "a search for hops in a learned potential, for the crystal as relaxed in r²SCAN", "program": "UPET 0.3.1, and the DFT code"}, "caution": "The crystal's structure or ground state is in some doubt; see the notes after the results.", "structure": {"cell": {"a": 7.973, "c": 5.638}, "sites": [["Zr", "2b", 0, 0, 0], ["Ti", "4d", "1/3", "2/3", 0], ["Ti", "6g", 0.3378, 0, 0.25], ["Al", "6g", 0.6644, 0, 0.25]], "relaxed_in": "r²SCAN", "starting_structure": "a calculated one from the Alexandria database"}, "ground_state": {"method": "r²SCAN", "program": "dft", "energy_above_hull_meV_per_atom": 34, "magnetic_order": "antiferromagnetic"}, "notes_on_the_results": {"notes": ["No barrier is given for Ti by vacancies, since the lowest path that was found between Ti's own sites needs a hop of 2.99 Å, while Al's lie 2.60 Å from them, so that a cycle of jumps through those, which isn't tried, may be lower. So DFT had no sound path to calculate. The search ran in the learned potential PET-OMat, in a supercell of 54 atoms that repeats every 9.8 Å, with the crystal's lattice held. The vacancy and its saddles were then relaxed again in a cell of 216 atoms (16.9 Å), whose energies are given. The vacancy is lowest at Ti2. It is 0.59 eV higher at Ti1. Energies are counted from the vacancy's lowest form. The vacancy's lowest hops are one from Ti2 to Ti1, of 2.99 Å, with its saddle at 1.57 eV; one from Ti1 to Ti1, of 2.82 Å along c, at 2.12 eV. Of 4 candidate hops, 2 were followed to a saddle. As the potential relaxes them, without DFT, the hops that it followed to a saddle cross the crystal in all three directions at 1.57 eV, which fails a check and may be far off. That figure doesn't count as a value. Every barrier, place, length and energy here, but the perfect crystal's, comes from structures that the learned potential relaxed and DFT didn't. Within one search, any second potential only recalculates the energies, with no atom moved, and its figures aren't given here.", "The remaining notes are on the crystal's structure and ground state.", "DFT often gives a metal weak moments that the real one lacks, so this one's may not be real."]}, "run_times": {"this_calculation": ["The learned potential PET-OMat, relaxations and nudged elastic bands for a vacancy's hops, then single points of the smaller cell in MACE-MPA-0 (53 atoms, at least 2 paths, minima and saddles relaxed again with 215 atoms): 53 s on 16 vCPUs (Intel Xeon)."]}}